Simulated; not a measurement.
{"material": "amorphous SiO₂/largely crystalline HfO₂ with an oxide layer of 50% Nb and 50% Ti", "family": "dipole layers between amorphous silica and largely crystalline hafnia", "design": {"dopant": "Nb", "codopant": "Ti", "share": 50}, "added_cations_1e14_per_cm2": {"Nb": 3.63, "Ti": 3.63}, "method": "Learned potentials made this structure. NEP89 quenched the two films, and PET-MAD relaxed them, and then, with every mass set to 25 u, melted the middle of the stack at 5000 K, held it at 3200 K for 4.5 ps, cooled it to 1400 K in 9 ps and then to 100 K, and relaxed it. r²SCAN at 500 eV (PAW, Γ point, dipole correction) then relaxed it for up to 12 steps, towards 0.12 eV/Å. Atoms tagged 0 stayed where the potentials put them, and those tagged 2 moved as one body. The undoped stacks' and crystalline oxides' values were calculated beforehand in the DFT code, with the same PAW files. A threshold shift is the vacuum step of a blank, which is the same stack with a layer of HfO₂, less this stack's.", "check_against_measurements": "This method missed its check: for six elements, differences between mean shifts were 0.32 V off, where 0.25 was allowed and predicting no change gives 0.44. That supports a large change's direction, and not its size. The other quantities are unchecked. No measured shift was compared for Nb. Measured with Ti alone, in other stacks: about +0.25 V for 1 nm of its oxide (Maeng et al., Applied Physics Letters 96, 082905, 2010).", "limits": "There is no silicon channel, gate metal or fixed charge, and the layer was put at the interface by hand. The potentials have no explicit long-range electrostatics. PET-MAD's energies favour large dipoles more than r²SCAN's do, so it probably exaggerates differences between layers. The slab's free faces can set its gap. The melt's height is fixed by an assumed volume for each oxide, which the added thickness mostly repeats.", "note": "This is one small glass. Its step scatters from glass to glass by 0.6 to 1.2 V, depending on the layer, so only the mean of many is a prediction. A state's shares are as the DFT code divides it among the atoms, and another division would give other shares.", "zero_of_the_shifts": "The blank only adds HfO₂ to HfO₂, which should shift nothing, yet its vacuum step lies 0.26 ± 0.05 V from that of the stack with no layer, for an unknown cause. So the zero of these shifts is unsure by about that much, and those from the blank were mostly more negative than the measured ones. This layer's mean shift is negative from the blank and positive from the stack with no layer, so the calculation doesn't show which way it moves a threshold.", "threshold_shift_of_all_cells_V": {"mean": -0.101, "standard_error": 0.06, "cells": 127, "mean_from_the_stack_with_no_layer": 0.162}, "r2SCAN": {"vacuum_step_hafnia_less_silica_eV": -1.664, "slab_gap_eV": 3.147, "highest_filled_state_shares": {"O": 0.94, "Si": 0.0, "Hf": 0.05, "Ti": 0.0, "Nb": 0.0}, "lowest_empty_state_shares": {"O": 0.31, "Si": 0.0, "Hf": 0.06, "Ti": 0.02, "Nb": 0.61}, "threshold_shift_V": 0.295, "largest_force_left_eV_per_angstrom": 0.093, "dopants": {"Nb": {"effective_coordination_number": 4.61, "oxygen_bond_angstrom": 1.929, "share_of_its_oxygens_on_Si": 0.11, "share_of_its_oxygens_on_Hf": 0.74}, "Ti": {"effective_coordination_number": 3.78, "oxygen_bond_angstrom": 1.825, "share_of_its_oxygens_on_Si": 0.31, "share_of_its_oxygens_on_Hf": 0.56}}, "Si_O_Si_bridges": 43, "oxygens_on_one_Si": 10, "O_O_bonds": 0}, "structure_from_the_learned_potentials": {"cell_angstrom": [10.5, 10.5, 29.0], "elements": "O O Si O O O O Si Si O O Si O O O Si O O Si Si Si O O Si O O O Si O O Si Si O O O O O Si Si O O O Si Si O O Si O O Si O O O O O O O O O Si O Si Si O O O O Si Si O O Si Hf O O O Hf Hf O O O Hf O Hf O Hf Hf O O Hf Hf O O O O Hf O O O O Hf Hf O Hf Hf O O O O O O O O O Hf Hf Hf Hf O O O O O Hf O O Hf O O O O Hf O O O Hf Hf O O O Hf O O O Ti O O O O Nb O O O O Ti O Ti Nb O O Nb O Ti Nb O O O O O O", "tags": "10001011101011000110110111110011001110110101000100010101111001010000100011221212111121222222212221121212211211221112122212211111111212221122122111111111111111111111111111", "positions_angstrom": [[10.317, 3.497, 10.266], [0.514, 7.755, 7.811], [7.578, 5.099, 5.85], [5.448, 2.96, 7.204], [4.444, 8.31, 11.927], [6.96, 9.418, 5.633], [3.726, 4.088, 14.444], [9.636, 4.933, 10.572], [2.724, 0.494, 9.316], [1.35, 4.02, 5.266], [3.753, 6.733, 13.923], [0.034, 3.964, 6.25], [1.423, 1.387, 9.734], [5.575, 0.116, 12.083], [3.249, 5.728, 5.496], [6.077, 6.374, 8.104], [7.47, 6.648, 5.276], [9.663, 5.972, 9.307], [1.007, 2.515, 10.84], [3.808, 7.034, 6.26], [3.839, 4.036, 11.077], [8.081, 4.873, 11.021], [5.039, 7.69, 5.431], [4.988, 3.246, 13.796], [3.874, 5.622, 11.459], [0.43, 1.797, 12.161], [7.529, 1.104, 10.316], [7.167, 6.232, 11.073], [6.71, 7.757, 7.537], [0.316, 5.029, 7.441], [7.97, 0.294, 9.001], [3.625, 6.977, 12.302], [4.504, 6.445, 7.634], [2.979, 3.756, 7.337], [0.072, 5.721, 11.669], [3.396, 10.375, 10.632], [0.134, 8.226, 10.605], [4.164, 3.02, 8.161], [9.104, 8.715, 10.74], [6.365, 3.996, 14.287], [4.05, 3.232, 5.013], [1.682, 6.299, 9.63], [5.555, 2.891, 5.598], [3.036, 5.505, 14.82], [9.461, 0.794, 8.444], [3.743, 1.508, 8.569], [9.966, 0.881, 6.914], [2.331, 3.43, 11.149], [0.534, 10.145, 6.602], [2.902, 4.169, 5.746], [2.411, 9.718, 8.341], [6.262, 6.312, 9.721], [6.595, 4.036, 5.086], [8.33, 9.244, 9.409], [0.008, 2.388, 6.638], [4.815, 9.724, 15.245], [8.194, 7.491, 11.295], [9.039, 6.524, 14.292], [2.075, 7.38, 12.074], [0.559, 6.25, 8.452], [9.084, 4.483, 5.684], [4.126, 9.922, 11.991], [1.488, 8.949, 7.255], [4.418, 3.825, 9.564], [8.576, 0.774, 6.104], [6.12, 1.372, 5.423], [6.996, 5.216, 7.385], [7.029, 0.372, 6.359], [0.986, 6.906, 11.022], [2.605, 8.134, 6.37], [6.599, 0.377, 7.983], [6.583, 7.89, 5.912], [6.553, 0.338, 14.893], [2.938, 9.347, 20.237], [6.458, 5.573, 23.979], [1.539, 0.325, 22.173], [4.018, 3.914, 19.867], [2.65, 9.072, 22.455], [0.205, 8.825, 19.868], [9.316, 3.823, 21.974], [2.03, 7.196, 18.385], [9.386, 3.935, 19.857], [5.876, 4.821, 16.995], [4.566, 7.816, 16.05], [4.016, 2.075, 23.943], [9.918, 1.527, 13.816], [0.063, 0.321, 23.56], [4.069, 0.326, 21.979], [9.264, 2.074, 23.934], [2.653, 2.074, 22.464], [7.9, 5.572, 22.451], [9.263, 5.577, 23.93], [6.459, 9.068, 23.979], [5.364, 2.32, 19.464], [1.207, 2.073, 23.987], [5.314, 0.319, 23.564], [4.066, 3.822, 21.98], [2.753, 1.572, 16.018], [0.538, 3.394, 18.985], [6.785, 3.82, 22.172], [1.807, 9.219, 18.455], [5.313, 7.32, 23.557], [2.911, 3.876, 18.087], [5.314, 3.821, 23.565], [7.902, 2.072, 22.457], [7.005, 9.564, 16.564], [0.517, 5.305, 16.864], [1.536, 3.823, 22.174], [5.994, 10.418, 19.083], [8.109, 9.087, 20.228], [9.313, 7.321, 21.968], [6.786, 0.321, 22.17], [5.539, 7.743, 17.916], [8.089, 7.332, 18.319], [1.814, 2.071, 17.939], [0.061, 3.822, 23.563], [6.764, 5.661, 18.54], [2.65, 5.574, 22.457], [1.206, 5.575, 23.981], [9.318, 0.326, 21.972], [0.181, 9.3, 17.191], [4.064, 7.32, 21.973], [6.458, 2.069, 23.983], [4.121, 0.469, 19.884], [8.545, 0.304, 18.204], [0.778, 0.663, 19.061], [9.64, 0.114, 19.935], [2.572, 5.272, 20.254], [2.918, 2.093, 20.31], [8.119, 5.62, 20.326], [6.832, 2.018, 16.573], [0.061, 7.322, 23.555], [0.797, 0.256, 14.754], [1.533, 7.323, 22.163], [4.016, 9.07, 23.93], [7.9, 9.071, 22.449], [7.066, 1.852, 18.572], [7.187, 9.25, 13.662], [6.784, 7.322, 22.162], [1.208, 9.069, 23.979], [9.377, 7.348, 19.918], [9.265, 9.073, 23.925], [4.014, 5.575, 23.935], [0.008, 5.746, 19.56], [6.97, 3.852, 15.977], [9.034, 9.901, 11.83], [6.419, 6.373, 12.504], [8.53, 4.7, 16.174], [3.096, 0.402, 18.199], [1.613, 5.416, 18.427], [3.411, 6.139, 16.261], [4.78, 3.292, 12.177], [7.798, 3.795, 18.558], [8.47, 1.983, 20.24], [7.343, 7.394, 13.799], [7.857, 1.468, 13.227], [7.401, 0.303, 11.964], [10.103, 5.162, 15.089], [6.248, 7.17, 15.166], [9.973, 3.455, 14.309], [6.97, 8.996, 18.238], [5.164, 1.742, 14.354], [9.899, 0.288, 16.631], [2.731, 0.013, 15.107], [5.394, 5.317, 19.784], [0.199, 1.875, 16.774], [1.451, 5.474, 14.484], [2.725, 9.016, 16.358], [8.714, 0.504, 15.273], [3.145, 10.323, 13.229]]}, "structure_after_r2SCAN": {"cell_angstrom": [10.5, 10.5, 29.0], "elements": "O O Si O O O O Si Si O O Si O O O Si O O Si Si Si O O Si O O O Si O O Si Si O O O O O Si Si O O O Si Si O O Si O O Si O O O O O O O O O Si O Si Si O O O O Si Si O O Si Hf O O O Hf Hf O O O Hf O Hf O Hf Hf O O Hf Hf O O O O Hf O O O O Hf Hf O Hf Hf O O O O O O O O O Hf Hf Hf Hf O O O O O Hf O O Hf O O O O Hf O O O Hf Hf O O O Hf O O O Ti O O O O Nb O O O O Ti O Ti Nb O O Nb O Ti Nb O O O O O O", "tags": "10001011101011000110110111110011001110110101000100010101111001010000100011221212111121222222212221121212211211221112122212211111111212221122122111111111111111111111111111", "positions_angstrom": [[10.289, 3.464, 10.197], [0.514, 7.755, 7.811], [7.578, 5.099, 5.85], [5.448, 2.96, 7.204], [4.38, 8.239, 11.929], [6.96, 9.418, 5.633], [3.621, 3.962, 14.37], [9.612, 4.896, 10.526], [2.734, 0.485, 9.307], [1.35, 4.02, 5.266], [3.671, 6.623, 13.931], [0.034, 3.964, 6.25], [1.415, 1.349, 9.706], [5.506, 0.036, 12.178], [3.249, 5.728, 5.496], [6.077, 6.374, 8.104], [7.47, 6.648, 5.276], [9.655, 5.973, 9.292], [0.969, 2.481, 10.792], [3.808, 7.034, 6.26], [3.795, 3.981, 11.055], [8.063, 4.845, 10.976], [5.039, 7.69, 5.431], [4.883, 3.117, 13.745], [3.833, 5.555, 11.474], [0.375, 1.75, 12.093], [7.503, 1.108, 10.315], [7.154, 6.203, 11.059], [6.71, 7.757, 7.537], [0.316, 5.029, 7.441], [7.969, 0.3, 9.003], [3.571, 6.903, 12.31], [4.504, 6.445, 7.634], [2.979, 3.756, 7.337], [0.034, 5.661, 11.649], [3.436, 10.344, 10.597], [0.105, 8.208, 10.657], [4.164, 3.02, 8.161], [9.087, 8.714, 10.803], [6.265, 3.861, 14.217], [4.05, 3.232, 5.013], [1.662, 6.297, 9.645], [5.555, 2.891, 5.598], [2.918, 5.356, 14.78], [9.461, 0.794, 8.444], [3.743, 1.508, 8.569], [9.966, 0.881, 6.914], [2.278, 3.406, 11.099], [0.534, 10.145, 6.602], [2.902, 4.169, 5.746], [2.411, 9.718, 8.341], [6.249, 6.319, 9.716], [6.595, 4.036, 5.086], [8.316, 9.267, 9.476], [0.008, 2.388, 6.638], [4.656, 9.538, 15.105], [8.161, 7.478, 11.303], [8.96, 6.356, 14.242], [2.021, 7.311, 12.112], [0.559, 6.25, 8.452], [9.084, 4.483, 5.684], [4.053, 9.849, 11.993], [1.488, 8.949, 7.255], [4.413, 3.828, 9.555], [8.576, 0.774, 6.104], [6.12, 1.372, 5.423], [6.996, 5.216, 7.385], [7.029, 0.372, 6.359], [0.943, 6.866, 11.038], [2.605, 8.134, 6.37], [6.599, 0.377, 7.983], [6.583, 7.89, 5.912], [6.385, 0.183, 14.805], [2.752, 9.148, 20.166], [6.258, 5.38, 23.894], [1.339, 0.132, 22.088], [3.839, 3.712, 19.785], [2.45, 8.879, 22.37], [0.003, 8.626, 19.764], [9.116, 3.63, 21.889], [1.818, 6.991, 18.327], [9.181, 3.745, 19.767], [5.742, 4.622, 16.898], [4.437, 7.64, 15.958], [3.816, 1.882, 23.858], [9.816, 1.311, 13.686], [-0.137, 0.128, 23.475], [3.869, 0.132, 21.894], [9.064, 1.881, 23.849], [2.453, 1.881, 22.379], [7.7, 5.379, 22.366], [9.063, 5.384, 23.845], [6.259, 8.875, 23.894], [5.173, 2.118, 19.372], [1.007, 1.88, 23.902], [5.114, 0.126, 23.479], [3.866, 3.629, 21.895], [2.608, 1.387, 15.971], [0.353, 3.206, 18.927], [6.585, 3.627, 22.087], [1.636, 9.01, 18.38], [5.113, 7.127, 23.472], [2.737, 3.682, 18.022], [5.114, 3.628, 23.48], [7.702, 1.879, 22.372], [6.784, 9.408, 16.484], [0.39, 5.071, 16.777], [1.336, 3.63, 22.088], [5.806, 10.209, 19.006], [7.914, 8.881, 20.158], [9.113, 7.128, 21.883], [6.586, 0.128, 22.084], [5.393, 7.531, 17.846], [7.941, 7.16, 18.21], [1.638, 1.875, 17.899], [-0.139, 3.629, 23.477], [6.574, 5.499, 18.44], [2.45, 5.381, 22.372], [1.005, 5.382, 23.896], [9.117, 0.133, 21.887], [0.035, 9.114, 17.096], [3.864, 7.127, 21.888], [6.258, 1.876, 23.898], [3.941, 0.275, 19.804], [8.36, 0.086, 18.12], [0.591, 0.465, 19.011], [9.442, -0.092, 19.851], [2.395, 5.074, 20.186], [2.726, 1.897, 20.223], [7.913, 5.434, 20.232], [6.692, 1.809, 16.492], [-0.139, 7.129, 23.469], [0.665, 0.077, 14.67], [1.332, 7.13, 22.077], [3.816, 8.877, 23.844], [7.7, 8.878, 22.364], [6.884, 1.657, 18.488], [7.113, 9.092, 13.622], [6.584, 7.129, 22.077], [1.008, 8.876, 23.894], [9.191, 7.15, 19.832], [9.065, 8.88, 23.84], [3.814, 5.382, 23.85], [-0.198, 5.54, 19.481], [6.861, 3.655, 15.903], [9.024, 9.904, 11.905], [6.38, 6.286, 12.474], [8.422, 4.506, 16.09], [2.921, 0.202, 18.135], [1.424, 5.204, 18.368], [3.286, 5.965, 16.227], [4.704, 3.168, 12.124], [7.621, 3.595, 18.457], [8.27, 1.782, 20.152], [7.28, 7.26, 13.806], [7.71, 1.384, 13.198], [7.312, 0.246, 11.92], [9.992, 4.955, 15.002], [6.17, 7.01, 15.154], [9.869, 3.235, 14.243], [6.808, 8.813, 18.151], [5.011, 1.622, 14.325], [9.741, 0.1, 16.534], [2.593, -0.158, 15.054], [5.219, 5.105, 19.681], [0.042, 1.685, 16.718], [1.344, 5.297, 14.414], [2.608, 8.843, 16.304], [8.58, 0.301, 15.167], [3.006, 10.247, 13.162]]}, "run_times": ["melt and quench of 2 cells with the learned potential PET-MAD, 64 runs (170 atoms): 3,146 to 6,176 s each on 4 vCPUs (AMD EPYC, Intel Xeon).", "r²SCAN relaxation, 128 runs (170 atoms): 121 to 944 s each on 16 vCPUs (AMD EPYC, Intel Xeon).", "HSE06 single point, 4 runs (170 atoms): 525 to 1,645 s each on 16 vCPUs (AMD EPYC, Intel Xeon)."]}